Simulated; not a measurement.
{"formula": "C15H15BrN2O3", "space_group": "P-1", "property": "electric field gradients and quadrupole couplings", "method": {"name": "r²SCAN+rVV10", "program": "dft", "known_error": "In our tests on 74 crystals, 83 quadrupole couplings of various elements lay typically 10% from the measured ones, and within 25% four times in five, though small ones can be far off."}, "notes": ["The gradients are for atoms at rest. Vzz is the tensor's principal value of largest size. A coupling is the size of eQVzz/h, for the isotope's tabulated quadrupole moment Q (Stone, IAEA, INDC(NDS)-0833, 2021). A site's number counts its element's sites in the structure's order.", "Our tests had no ²H, and no ¹⁴N in a molecule. Where water or a CH₃, NH₃ or NH₄ group turns, a measured coupling is an average, and can be far smaller.", "The remaining notes are on the crystal's structure and ground state.", "In a crystal of molecules, the gap in r²SCAN+rVV10 was typically 35 to 45% narrower than by G₀W₀ in our tests."], "caution": "Some of these results are doubtful; see the notes after them.", "structure": {"cell": {"a": 7.381, "b": 8.064, "c": 12.27, "alpha": 71.17, "beta": 87.22, "gamma": 79.39}, "sites": [["C", "2i", 0.0056, 0.2226, 0.1617], ["C", "2i", 0.0302, 0.1556, 0.2911], ["C", "2i", 0.1762, 0.7754, 0.5517], ["C", "2i", 0.208, 0.1467, 0.8293], ["C", "2i", 0.2006, 0.2486, 0.7138], ["C", "2i", 0.2446, 0.5767, 0.9732], ["C", "2i", 0.24, 0.6385, 0.7592], ["C", "2i", 0.2468, 0.6352, 0.1627], ["C", "2i", 0.2743, 0.7031, 0.0358], ["C", "2i", 0.2873, 0.742, 0.2357], ["C", "2i", 0.3032, 0.8721, -0.0113], ["C", "2i", 0.3159, 0.9757, 0.8673], ["C", "2i", 0.3089, 0.1813, 0.6367], ["C", "2i", 0.4274, 0.9136, 0.7881], ["C", "2i", 0.4246, 1.0164, 0.6727], ["H", "2i", 0.0226, 0.0133, 0.3234], ["H", "2i", 0.0658, 0.7608, 0.5013], ["H", "2i", 0.163, 0.1759, 0.315], ["H", "2i", 0.1126, 0.3784, 0.6851], ["H", "2i", 0.1266, 0.1973, 0.8916], ["H", "2i", 0.1609, 0.485, 0.0278], ["H", "2i", 0.2996, 0.6803, 0.5473], ["H", "2i", 0.2065, 0.8765, 0.207], ["H", "2i", 0.2065, 0.9107, 0.5159], ["H", "2i", 0.2566, 0.6745, 0.3249], ["H", "2i", 0.3008, 0.95, 0.0462], ["H", "2i", 0.3732, 0.4945, 0.9592], ["H", "2i", 0.4326, 0.7534, 0.229], ["H", "2i", 0.4898, 0.0331, 0.3883], ["H", "2i", 0.4826, 0.2154, 0.184], ["O", "2i", 0.1082, 0.1806, 0.0906], ["O", "2i", 0.1888, 0.4954, 0.206], ["O", "2i", 0.3879, 0.5449, 0.7555], ["N", "2i", 0.1237, 0.739, 0.6706], ["N", "2i", 0.1579, 0.6614, 0.8608], ["Br", "2i", 0.3009, 0.32, 0.4781]], "relaxed_in": "r²SCAN+rVV10", "starting_structure": "a measured one from the Crystallography Open Database"}, "values": {"sites": {"C1": {"Vzz_1e21_V_per_m2": 3.41, "asymmetry": 0.57}, "C2": {"Vzz_1e21_V_per_m2": 2.6, "asymmetry": 0.27}, "C3": {"Vzz_1e21_V_per_m2": 3.23, "asymmetry": 0.25}, "C4": {"Vzz_1e21_V_per_m2": 3.17, "asymmetry": 0.1}, "C5": {"Vzz_1e21_V_per_m2": 2.68, "asymmetry": 0.24}, "C6": {"Vzz_1e21_V_per_m2": 3.5, "asymmetry": 0.41}, "C7": {"Vzz_1e21_V_per_m2": 2.2, "asymmetry": 0.88}, "C8": {"Vzz_1e21_V_per_m2": 5.06, "asymmetry": 0.16}, "C9": {"Vzz_1e21_V_per_m2": 1.98, "asymmetry": 0.77}, "C10": {"Vzz_1e21_V_per_m2": 0.89, "asymmetry": 0.35}, "C11": {"Vzz_1e21_V_per_m2": 3.66, "asymmetry": 0.3}, "C12": {"Vzz_1e21_V_per_m2": 2.58, "asymmetry": 0.31}, "C13": {"Vzz_1e21_V_per_m2": -3.47, "asymmetry": 0.58}, "C14": {"Vzz_1e21_V_per_m2": 2.97, "asymmetry": 0.04}, "C15": {"Vzz_1e21_V_per_m2": 2.44, "asymmetry": 0.24}, "H1": {"Vzz_1e21_V_per_m2": 2.65, "asymmetry": 0.06, "isotope": "2H", "quadrupole_coupling_size_MHz": 0.183, "highest_NQR_line_MHz": 0.14}, "H2": {"Vzz_1e21_V_per_m2": 2.73, "asymmetry": 0.07, "isotope": "2H", "quadrupole_coupling_size_MHz": 0.189, "highest_NQR_line_MHz": 0.145}, "H3": {"Vzz_1e21_V_per_m2": 2.71, "asymmetry": 0.06, "isotope": "2H", "quadrupole_coupling_size_MHz": 0.187, "highest_NQR_line_MHz": 0.143}, "H4": {"Vzz_1e21_V_per_m2": 2.82, "asymmetry": 0.06, "isotope": "2H", "quadrupole_coupling_size_MHz": 0.195, "highest_NQR_line_MHz": 0.149}, "H5": {"Vzz_1e21_V_per_m2": 2.75, "asymmetry": 0.06, "isotope": "2H", "quadrupole_coupling_size_MHz": 0.19, "highest_NQR_line_MHz": 0.146}, "H6": {"Vzz_1e21_V_per_m2": 2.69, "asymmetry": 0.07, "isotope": "2H", "quadrupole_coupling_size_MHz": 0.186, "highest_NQR_line_MHz": 0.142}, "H7": {"Vzz_1e21_V_per_m2": 2.73, "asymmetry": 0.07, "isotope": "2H", "quadrupole_coupling_size_MHz": 0.188, "highest_NQR_line_MHz": 0.144}, "H8": {"Vzz_1e21_V_per_m2": 2.76, "asymmetry": 0.05, "isotope": "2H", "quadrupole_coupling_size_MHz": 0.191, "highest_NQR_line_MHz": 0.145}, "H9": {"Vzz_1e21_V_per_m2": 2.69, "asymmetry": 0.07, "isotope": "2H", "quadrupole_coupling_size_MHz": 0.186, "highest_NQR_line_MHz": 0.143}, "H10": {"Vzz_1e21_V_per_m2": 2.85, "asymmetry": 0.03, "isotope": "2H", "quadrupole_coupling_size_MHz": 0.197, "highest_NQR_line_MHz": 0.15}, "H11": {"Vzz_1e21_V_per_m2": 2.74, "asymmetry": 0.08, "isotope": "2H", "quadrupole_coupling_size_MHz": 0.189, "highest_NQR_line_MHz": 0.146}, "H12": {"Vzz_1e21_V_per_m2": 2.66, "asymmetry": 0.07, "isotope": "2H", "quadrupole_coupling_size_MHz": 0.184, "highest_NQR_line_MHz": 0.141}, "H13": {"Vzz_1e21_V_per_m2": 2.8, "asymmetry": 0.04, "isotope": "2H", "quadrupole_coupling_size_MHz": 0.194, "highest_NQR_line_MHz": 0.147}, "H14": {"Vzz_1e21_V_per_m2": 2.86, "asymmetry": 0.07, "isotope": "2H", "quadrupole_coupling_size_MHz": 0.198, "highest_NQR_line_MHz": 0.152}, "H15": {"Vzz_1e21_V_per_m2": 2.8, "asymmetry": 0.07, "isotope": "2H", "quadrupole_coupling_size_MHz": 0.193, "highest_NQR_line_MHz": 0.148}, "O1": {"Vzz_1e21_V_per_m2": -14.5, "asymmetry": 0.16, "isotope": "17O", "quadrupole_coupling_size_MHz": 9.01, "highest_NQR_line_MHz": 2.69}, "O2": {"Vzz_1e21_V_per_m2": -17.8, "asymmetry": 0.24, "isotope": "17O", "quadrupole_coupling_size_MHz": 11.0, "highest_NQR_line_MHz": 3.27}, "O3": {"Vzz_1e21_V_per_m2": -12.4, "asymmetry": 0.5, "isotope": "17O", "quadrupole_coupling_size_MHz": 7.66, "highest_NQR_line_MHz": 2.2}, "N1": {"Vzz_1e21_V_per_m2": -10.3, "asymmetry": 0.05, "isotope": "14N", "quadrupole_coupling_size_MHz": 5.11, "highest_NQR_line_MHz": 3.89}, "N2": {"Vzz_1e21_V_per_m2": -7.33, "asymmetry": 0.18, "isotope": "14N", "quadrupole_coupling_size_MHz": 3.62, "highest_NQR_line_MHz": 2.88}, "Br": {"Vzz_1e21_V_per_m2": 72.9, "asymmetry": 0.09, "Vzz_axis": "towards a neighbouring C", "isotope": "79Br", "quadrupole_coupling_size_MHz": 544, "highest_NQR_line_MHz": 273}}}, "ground_state": {"method": "r²SCAN+rVV10", "program": "dft", "energy_above_hull_meV_per_atom": 231, "magnetic_order": "none"}, "notes_on_the_results": {"notes": ["By Löwdin's projections, Br's p orbital along the axis of Vzz holds 1.19 electrons, and the two across it 1.93 each on average. These counts move charge from anions to cations, so they compare only between sites with like neighbours, and to about 0.03 electron. In our tests such counts followed large changes of a gradient, but not always those of about 10%.", "Where the asymmetry is near 1, Vzz's sign and axis say little.", "The remaining notes are on the crystal's structure and ground state.", "Its volume ends 9% smaller than in the measured structure from which it began. The calculation leaves out thermal and zero-point expansion."]}, "run_times": {"this_property": ["r²SCAN+rVV10 single point with electric field gradients (72 atoms, 75 k-points): 34 s on 16 vCPUs (AMD EPYC).", "r²SCAN+rVV10 single point (72 atoms, 75 k-points): 59 s on 16 vCPUs (AMD EPYC).", "Together these used 25 vCPU-minutes."]}}